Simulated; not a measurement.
{"formula": "Co21Sn2B6", "space_group": "Fm-3m", "property": "relaxed structure and formation energy", "method": {"name": "r²SCAN", "program": "dft", "known_error": "On magnetic metals in our tests, it missed measured formation enthalpies by 0.08 eV per atom and volumes by 2% on average."}, "notes": ["A learned potential took the relaxation's first steps, and DFT finished it. No distortion of lower symmetry was looked for, except any that an order of spins or orbitals brings, so the crystal may be unstable against one.", "The values with spin–orbit coupling rest on a further run, with no atom moved and the spins started along c. All the others leave it out.", "The hull is built from a list of measured and predicted phases of these elements, in the same method. Most of those were relaxed by a learned potential and then loosely by DFT, which in a few left the potential's cell as it was.", "In our tests the cohesive energies of 22 transition metals missed by 0.4 eV per atom on average, and a compound carries its elements' errors in proportion.", "The states at the Fermi level are averaged over about 0.1 eV.", "A label such as Co1 counts that element's sites, in the structure's order.", "Our list of phases has no other structure of this formula, so none was compared.", "r²SCAN puts the magnetic metals Cr, Fe and Co too low in energy beside many of their compounds, so one that has been made can seem unstable, most of all where that element is among its competing phases. In our tests, the formation energies of CoSb, Co₂P, Zr₂Co, HfCo₂, FeGe, FeSi and Cr₃Si lay about 0.1 to 0.2 eV per atom above measured ones, but those of Pt's alloys with Cr or Fe (CrPt₃, FePt, FePt₃ and Fe₃Pt) lay about as far below. r²SCAN puts grey tin, the reference for Sn, about 0.1 eV per atom too far below white tin, the metal (against the real difference in Mehl et al., arXiv:2010.07168). So a metal's formation energy can be about 0.1 eV too high for each Sn atom, as our fit to measured intermetallics also finds, with a wide scatter. That changes its energy above the hull only where elemental Sn is a competing phase.", "r²SCAN can give a metal moments that are too large, or that the real one lacks, and can choose the wrong order."], "values": {"formation_energy_eV_per_atom": -0.079, "energy_above_hull_meV_per_atom": 39, "cohesive_energy_eV_per_atom": 5.01, "band_gap_eV": 0.0, "states_at_fermi_level_per_eV_per_atom": 0.93, "unenhanced_sommerfeld_coefficient_mJ_per_K2_per_mol_of_atoms": 2.2, "density_g_per_cm3": 8.8, "volume_Å3_per_atom": 10.02, "magnetic_order": "ferromagnetic", "kind_of_order_is_decided_in_this_method": true, "net_moment_μB_per_formula_unit": 26.8, "formation_energy_with_spin_orbit_eV_per_atom": -0.079, "band_gap_with_spin_orbit_eV": 0.0, "states_at_fermi_level_with_spin_orbit_per_eV_per_atom": 0.92, "dimensions_of_bonding": 3, "is_polar": false, "nearest_neighbours_Å": {"Co–B": 2.07, "Co–Co": 2.37, "Co–Sn": 2.47}, "neighbours": {"Co1": "12 Co at 2.53 Å", "Co2": "3 B at 2.07 Å, 9 Co (3 at 2.41 and 6 at 2.63 Å) and 1 Sn at 2.47 Å", "Co3": "2 B at 2.10 Å (152° apart), 10 Co (1 at 2.37, 5 at 2.53 and 4 at 2.63 Å) and 2 Sn at 2.88 Å", "Sn": "16 Co (4 at 2.47 and 12 at 2.88 Å)", "B": "8 Co (4 at 2.07 and 4 at 2.10 Å) [BCo₈ square antiprism]"}, "lowest_mixture_of_other_formulas": [{"formula": "Co", "share_of_atoms": 0.517}, {"formula": "CoB", "space_group": "Pnma", "share_of_atoms": 0.414, "formation_energy_eV_per_atom": -0.287, "structure_is_from": "the Materials Project"}, {"formula": "Sn", "share_of_atoms": 0.069}], "energy_above_that_mixture_meV_per_atom": 39}, "measured": ["Measured: saturation moment per atom 0.514 μB (tau (Cr23C6 type), per Co atom, extrapolated to 0 K and infinite field)."], "structure": {"cell": {"a": 10.514}, "sites": [["Co", "4a", 0, 0, 0], ["Co", "32f", 0.3856, 0.3856, 0.3856], ["Co", "48h", 0, 0.1704, 0.1704], ["Sn", "8c", 0.25, 0.25, 0.25], ["B", "24e", 0.2738, 0, 0]], "relaxed_in": "r²SCAN", "before_relaxation": {"source": "a calculated one from the Materials Project", "space_group": "Fm-3m", "cell": {"a": 10.574}, "sites": [["Co", "4a", 0, 0, 0], ["Co", "32f", 0.3853, 0.3853, 0.3853], ["Co", "48h", 0, 0.1674, 0.1674], ["Sn", "8c", 0.25, 0.25, 0.25], ["B", "24e", 0.276, 0, 0]]}}, "notes_on_the_results": {"notes": ["The formation energy is relative to ferromagnetic fcc Co (lower in r²SCAN than its usual form), grey Sn and α-rhombohedral B.", "The relaxed crystal is itself among the listed phases, one from the Materials Project, and the Materials Project or the COD lists a sample in its space group."]}, "run_times": {"relaxation_and_ground_state": ["r²SCAN single point, 2 runs (29 atoms): 16 s (6×6×6 k-mesh, light settings) and 2.5 min (3×3×3 k-mesh, spin-polarised) on 4 vCPUs (AMD EPYC).", "r²SCAN single point, 8 runs (spin-polarised): from 28 s to 3.7 min (both of those: 29 atoms, 6×6×6 k-mesh, light settings) on 16 vCPUs, summing to 14 min.", "r²SCAN single point, 4 runs (29 atoms, 6×6×6 k-mesh, spin-polarised, light settings): 2.1 to 15 min each on 32 vCPUs, summing to 28 min.", "r²SCAN relaxation, 2 runs (29 atoms, 5×5×5 k-mesh, spin-polarised): 2.0 min (7 steps) and 2.4 min (8 steps) on 16 vCPUs (AMD EPYC).", "r²SCAN relaxation (29 atoms, 5×5×5 k-mesh, spin-polarised, 2 steps): 13 min on 32 vCPUs (AMD EPYC).", "r²SCAN single point, with its SCF unconverged, 2 runs (29 atoms, 6×6×6 k-mesh, spin-polarised, light settings): 2.1 to 6.9 min each on 16 vCPUs (AMD EPYC).", "r²SCAN relaxation, with its SCF unconverged (29 atoms, 5×5×5 k-mesh, spin-polarised): 5.6 min on 16 vCPUs (AMD EPYC).", "r²SCAN single point with band energies (29 atoms, 7×7×7 k-mesh, bands at 47 k-points, spin-polarised): 3.6 min on 16 vCPUs (Intel Xeon).", "r²SCAN single point with density of states (29 atoms, 4×4×4 k-mesh, 8×8×8 k-mesh for the density of states, spin-polarised): 27 s on 16 vCPUs (AMD EPYC).", "r²SCAN+SOC single point with density of states (29 atoms, 4×4×4 k-mesh, 8×8×8 k-mesh for the density of states): 11 min on 16 vCPUs (AMD EPYC).", "Together these used 34 vCPU-hours."]}}